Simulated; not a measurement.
{"material": "amorphous SiO₂/largely crystalline HfO₂ with an oxide layer of 50% Nb and 50% Tl", "family": "dipole layers between amorphous silica and largely crystalline hafnia", "design": {"dopant": "Nb", "codopant": "Tl", "share": 50}, "added_cations_1e14_per_cm2": {"Nb": 3.63, "Tl": 3.63}, "method": "Learned potentials made this structure. NEP89 quenched the two films, and PET-MAD relaxed them, and then, with every mass set to 25 u, melted the middle of the stack at 5000 K, held it at 3200 K for 4.5 ps, cooled it to 1400 K in 9 ps and then to 100 K, and relaxed it. r²SCAN at 500 eV (PAW, Γ point, dipole correction) then relaxed it for up to 12 steps, towards 0.12 eV/Å. Atoms tagged 0 stayed where the potentials put them, and those tagged 2 moved as one body. The undoped stacks' and crystalline oxides' values were calculated beforehand in the DFT code, with the same PAW files. A threshold shift is the vacuum step of a blank, which is the same stack with a layer of HfO₂, less this stack's.", "check_against_measurements": "This method missed its check: for six elements, differences between mean shifts were 0.32 V off, where 0.25 was allowed and predicting no change gives 0.44. That supports a large change's direction, and not its size. The other quantities are unchecked. No measured shift was compared for Nb. No measured shift was compared for Tl.", "limits": "There is no silicon channel, gate metal or fixed charge, and the layer was put at the interface by hand. The potentials have no explicit long-range electrostatics. PET-MAD's energies favour large dipoles more than r²SCAN's do, so it probably exaggerates differences between layers. The slab's free faces can set its gap. The melt's height is fixed by an assumed volume for each oxide, which the added thickness mostly repeats.", "note": "This is one small glass. Its step scatters from glass to glass by 0.6 to 1.2 V, depending on the layer, so only the mean of many is a prediction. A state's shares are as the DFT code divides it among the atoms, and another division would give other shares.", "zero_of_the_shifts": "The blank only adds HfO₂ to HfO₂, which should shift nothing, yet its vacuum step lies 0.26 ± 0.05 V from that of the stack with no layer, for an unknown cause. So the zero of these shifts is unsure by about that much, and those from the blank were mostly more negative than the measured ones.", "threshold_shift_of_all_cells_V": {"mean": -0.577, "standard_error": 0.077, "cells": 125, "mean_from_the_stack_with_no_layer": -0.313}, "r2SCAN": {"vacuum_step_hafnia_less_silica_eV": -1.528, "slab_gap_eV": 3.393, "highest_filled_state_shares": {"O": 0.65, "Si": 0.02, "Hf": 0.01, "Nb": 0.01, "Tl": 0.31}, "lowest_empty_state_shares": {"O": 0.33, "Si": 0.01, "Hf": 0.04, "Nb": 0.61, "Tl": 0.01}, "threshold_shift_V": -0.132, "largest_force_left_eV_per_angstrom": 1.332, "dopants": {"Nb": {"effective_coordination_number": 4.59, "oxygen_bond_angstrom": 1.918, "share_of_its_oxygens_on_Si": 0.26, "share_of_its_oxygens_on_Hf": 0.63}, "Tl": {"effective_coordination_number": 4.04, "oxygen_bond_angstrom": 2.706, "share_of_its_oxygens_on_Si": 0.5, "share_of_its_oxygens_on_Hf": 0.36}}, "Si_O_Si_bridges": 45, "oxygens_on_one_Si": 6, "O_O_bonds": 0}, "structure_from_the_learned_potentials": {"cell_angstrom": [10.5, 10.5, 30.0], "elements": "O O O O O O Si O O O O Si O Si O O O O O O Si Si O O O Si O O Si Si O O Si O O O Si Si O O O Si O Si O Si O O O O O Si Si Si O O Si Si O Si O Si O Si O O O Si O O O Si O Hf Hf O O Hf O Hf Hf O O Hf O O Hf O O O O O Hf Hf Hf O O O O O O Hf O Hf O O O Hf O Hf O Hf Hf Hf O O Hf O O O O O O Hf O O O O O O O O Hf O O O Hf Hf O O Hf Hf O O O O O O O Nb Tl Tl Nb Tl O Nb O O Nb Tl O O O O", "tags": "01110010100100101010101110010100001011001011010001100111001001001101110112221122112222222111111122212222122211122111112121111222112112212122211111111111111111111111", "positions_angstrom": [[5.513, 0.102, 5.803], [9.603, 0.705, 10.087], [10.41, 6.475, 12.371], [6.132, 6.934, 10.621], [1.048, 9.253, 6.566], [4.401, 6.578, 8.691], [4.329, 3.29, 9.885], [0.268, 1.223, 5.762], [6.431, 2.505, 12.014], [9.171, 1.807, 7.748], [7.974, 6.078, 5.634], [5.635, 3.919, 12.358], [6.774, 4.021, 6.612], [9.333, 6.546, 8.375], [8.11, 0.303, 12.337], [2.059, 8.61, 8.88], [9.793, 8.891, 11.244], [5.366, 3.629, 8.693], [9.344, 6.612, 9.981], [2.837, 3.448, 9.253], [5.122, 7.677, 9.63], [8.251, 4.642, 6.412], [4.451, 1.829, 10.596], [8.037, 7.329, 12.27], [6.763, 5.068, 12.404], [6.03, 10.327, 8.817], [4.247, 4.987, 6.649], [6.386, 0.22, 10.336], [10.263, 1.562, 8.9], [2.511, 8.683, 10.403], [8.074, 7.434, 7.821], [4.642, 2.486, 6.394], [9.298, 1.867, 6.128], [9.106, 3.44, 5.69], [1.678, 5.943, 18.549], [2.879, 0.58, 6.302], [5.662, 1.152, 11.453], [1.463, 6.194, 12.014], [4.71, 0.629, 8.276], [7.489, 8.835, 5.707], [2.55, 0.895, 13.4], [4.408, 0.924, 6.686], [1.852, 7.357, 10.992], [1.681, 0.793, 12.062], [7.22, 0.104, 7.763], [6.542, 6.691, 12.181], [5.75, 8.758, 8.58], [9.016, 5.047, 7.801], [2.831, 7.26, 6.746], [1.807, 2.223, 11.358], [2.12, 10.066, 11.115], [1.318, 0.357, 6.682], [1.547, 7.996, 7.472], [1.575, 3.422, 10.314], [2.362, 6.508, 13.338], [1.53, 4.772, 11.224], [7.268, 7.373, 6.387], [4.265, 6.544, 7.069], [5.072, 0.305, 12.713], [5.257, 3.793, 7.081], [1.049, 0.831, 8.219], [3.964, 0.348, 13.948], [5.643, 7.14, 6.427], [7.098, 10.354, 6.151], [4.915, 3.747, 13.786], [4.108, 8.544, 10.543], [0.276, 7.023, 7.755], [9.428, 10.454, 11.532], [5.693, 7.326, 13.348], [0.237, 3.031, 9.491], [8.124, 0.929, 5.49], [9.406, 7.338, 11.434], [2.214, 10.302, 20.86], [0.48, 1.851, 24.08], [0.481, 7.106, 24.078], [5.734, 3.004, 24.501], [9.732, 6.999, 17.54], [0.91, 9.393, 17.0], [9.235, 8.256, 24.503], [9.232, 9.691, 22.974], [0.301, 0.316, 20.389], [7.328, 9.946, 18.675], [2.226, 8.254, 24.504], [7.48, 7.108, 24.083], [7.48, 0.602, 22.493], [3.98, 0.602, 22.491], [2.231, 4.44, 22.981], [5.731, 8.255, 24.51], [9.231, 5.814, 24.451], [5.772, 4.966, 20.758], [5.62, 2.021, 20.31], [2.351, 7.274, 20.817], [3.313, 6.199, 17.407], [3.798, 5.871, 20.426], [7.359, 0.728, 20.336], [9.448, 9.542, 16.995], [7.484, 3.328, 22.686], [3.981, 5.853, 22.496], [0.484, 5.845, 22.498], [2.766, 8.137, 16.719], [0.482, 3.319, 22.689], [3.98, 7.104, 24.082], [5.728, 0.564, 24.448], [2.23, 9.689, 22.973], [5.812, 8.401, 16.797], [0.481, 8.569, 22.68], [2.234, 5.812, 24.452], [5.732, 4.444, 22.977], [2.665, 3.305, 16.264], [4.0, 0.631, 20.301], [7.136, 7.497, 19.27], [5.73, 9.692, 22.979], [9.235, 4.442, 22.98], [8.967, 8.569, 18.792], [9.055, 9.76, 20.695], [1.747, 6.066, 15.895], [1.762, 2.346, 17.802], [0.124, 3.866, 17.874], [2.229, 3.001, 24.509], [1.576, 0.672, 16.799], [3.981, 3.327, 22.692], [0.491, 9.251, 19.006], [3.062, 2.03, 19.185], [7.742, 5.954, 20.381], [9.558, 4.998, 15.486], [9.23, 0.561, 24.446], [3.982, 8.576, 22.693], [0.48, 0.595, 22.495], [4.168, 4.714, 18.708], [4.466, 1.377, 15.08], [7.48, 5.854, 22.498], [5.593, 3.059, 17.011], [9.239, 3.149, 19.332], [9.231, 3.003, 24.506], [5.729, 5.813, 24.451], [4.418, 5.313, 15.969], [7.481, 1.858, 24.076], [0.828, 6.21, 20.413], [7.48, 8.576, 22.692], [2.23, 0.559, 24.445], [3.98, 1.854, 24.077], [5.849, 3.543, 18.991], [4.362, 10.111, 18.619], [3.656, 9.266, 14.325], [5.737, 9.936, 20.853], [0.208, 1.654, 18.933], [7.615, 4.612, 18.887], [0.14, 0.562, 12.478], [9.131, 1.785, 20.795], [2.479, 7.808, 14.785], [6.871, 6.249, 15.503], [7.055, 9.29, 14.069], [5.628, 8.735, 18.507], [8.867, 2.636, 13.234], [7.605, 2.128, 18.761], [4.404, 3.361, 15.621], [4.606, 4.289, 11.152], [4.373, 7.25, 18.932], [0.107, 5.541, 16.77], [7.839, 0.875, 16.482], [9.478, 7.096, 20.231], [2.205, 4.663, 20.876], [9.362, 4.6, 20.791], [0.942, 8.686, 14.927]]}, "structure_after_r2SCAN": {"cell_angstrom": [10.5, 10.5, 30.0], "elements": "O O O O O O Si O O O O Si O Si O O O O O O Si Si O O O Si O O Si Si O O Si O O O Si Si O O O Si O Si O Si O O O O O Si Si Si O O Si Si O Si O Si O Si O O O Si O O O Si O Hf Hf O O Hf O Hf Hf O O Hf O O Hf O O O O O Hf Hf Hf O O O O O O Hf O Hf O O O Hf O Hf O Hf Hf Hf O O Hf O O O O O O Hf O O O O O O O O Hf O O O Hf Hf O O Hf Hf O O O O O O O Nb Tl Tl Nb Tl O Nb O O Nb Tl O O O O", "tags": "01110010100100101010101110010100001011001011010001100111001001001101110112221122112222222111111122212222122211122111112121111222112112212122211111111111111111111111", "positions_angstrom": [[5.513, 0.102, 5.803], [9.666, 0.687, 10.117], [10.416, 6.473, 12.426], [6.123, 6.998, 10.652], [1.048, 9.253, 6.566], [4.401, 6.578, 8.691], [4.333, 3.291, 9.877], [0.268, 1.223, 5.762], [6.743, 2.588, 11.536], [9.171, 1.807, 7.748], [7.974, 6.078, 5.634], [5.881, 3.86, 12.151], [6.774, 4.021, 6.612], [9.333, 6.546, 8.375], [8.22, 0.363, 12.431], [2.059, 8.61, 8.88], [9.77, 8.891, 11.356], [5.366, 3.629, 8.693], [9.302, 6.669, 10.005], [2.837, 3.448, 9.253], [5.103, 7.69, 9.629], [8.251, 4.642, 6.412], [4.504, 1.826, 10.564], [7.968, 7.351, 12.372], [6.889, 5.1, 12.311], [6.03, 10.327, 8.817], [4.247, 4.987, 6.649], [6.478, 0.172, 10.305], [10.263, 1.562, 8.9], [2.482, 8.719, 10.403], [8.074, 7.434, 7.821], [4.642, 2.486, 6.394], [9.298, 1.867, 6.128], [9.106, 3.44, 5.69], [2.891, 5.31, 18.17], [2.879, 0.58, 6.302], [5.823, 1.229, 11.328], [1.465, 6.182, 11.941], [4.71, 0.629, 8.276], [7.489, 8.835, 5.707], [2.755, 0.814, 13.394], [4.408, 0.924, 6.686], [1.705, 7.476, 11.019], [1.799, 0.821, 12.095], [7.22, 0.104, 7.763], [6.472, 6.683, 12.206], [5.75, 8.758, 8.58], [9.016, 5.047, 7.801], [2.831, 7.26, 6.746], [1.859, 2.285, 11.428], [2.166, 10.142, 11.062], [1.318, 0.357, 6.682], [1.547, 7.996, 7.472], [1.572, 3.414, 10.306], [2.715, 6.206, 13.007], [1.438, 4.824, 11.065], [7.268, 7.373, 6.387], [4.265, 6.544, 7.069], [5.321, 0.507, 12.67], [5.257, 3.793, 7.081], [1.049, 0.831, 8.219], [4.222, 0.318, 13.875], [5.643, 7.14, 6.427], [7.098, 10.354, 6.151], [5.386, 3.325, 13.592], [4.072, 8.511, 10.565], [0.276, 7.023, 7.755], [9.507, 10.48, 11.589], [5.401, 7.089, 13.344], [0.242, 3.007, 9.493], [8.124, 0.929, 5.49], [9.365, 7.338, 11.503], [3.65, 9.62, 20.495], [1.887, 1.074, 23.748], [1.887, 6.329, 23.746], [7.14, 2.227, 24.169], [10.872, 6.138, 17.17], [2.361, 8.814, 16.69], [10.641, 7.478, 24.171], [10.638, 8.914, 22.642], [1.718, -0.409, 20.096], [8.76, 9.168, 18.378], [3.632, 7.476, 24.172], [8.887, 6.33, 23.751], [8.886, -0.175, 22.161], [5.386, -0.176, 22.159], [3.637, 3.663, 22.649], [7.138, 7.478, 24.178], [10.638, 5.036, 24.119], [7.161, 4.185, 20.452], [7.091, 1.278, 20.016], [3.736, 6.541, 20.491], [4.552, 5.59, 17.041], [5.228, 5.172, 20.093], [8.768, -0.031, 19.985], [10.853, 8.791, 16.721], [8.89, 2.551, 22.354], [5.387, 5.076, 22.164], [1.89, 5.067, 22.166], [4.103, 7.584, 16.307], [1.889, 2.542, 22.357], [5.386, 6.327, 23.75], [7.134, -0.213, 24.116], [3.636, 8.912, 22.641], [7.329, 7.665, 16.521], [1.887, 7.791, 22.348], [3.64, 5.034, 24.12], [7.139, 3.667, 22.645], [3.922, 3.397, 16.46], [5.449, -0.069, 19.946], [8.47, 6.752, 19.036], [7.137, 8.915, 22.647], [10.641, 3.665, 22.648], [10.363, 7.813, 18.486], [10.468, 8.99, 20.398], [3.007, 5.613, 15.501], [3.227, 1.808, 17.582], [1.407, 3.132, 17.508], [3.635, 2.224, 24.177], [2.755, 0.205, 16.558], [5.388, 2.55, 22.36], [1.881, 8.581, 18.676], [4.76, 1.415, 18.724], [9.115, 5.183, 20.055], [10.897, 4.216, 15.149], [10.636, -0.216, 24.115], [5.388, 7.798, 22.362], [1.886, -0.182, 22.163], [5.607, 4.11, 18.385], [4.788, 1.194, 15.123], [8.886, 5.077, 22.167], [6.957, 2.5, 16.573], [10.617, 2.424, 19.008], [10.638, 2.226, 24.174], [7.135, 5.036, 24.119], [5.876, 4.929, 15.695], [8.888, 1.081, 23.744], [2.223, 5.466, 20.097], [8.886, 7.798, 22.36], [3.636, -0.218, 24.113], [5.386, 1.077, 23.745], [7.183, 2.788, 18.63], [5.834, 9.455, 18.242], [4.261, 9.228, 14.143], [7.114, 9.164, 20.503], [1.951, 1.255, 19.028], [8.955, 3.847, 18.569], [0.258, 0.566, 12.53], [10.494, 0.995, 20.421], [3.632, 7.297, 14.336], [8.647, 5.752, 15.28], [6.977, 9.213, 14.242], [7.017, 7.996, 18.229], [8.933, 2.511, 13.41], [9.022, 1.354, 18.362], [5.537, 3.07, 15.507], [4.671, 4.285, 11.14], [5.652, 6.617, 18.589], [1.455, 4.822, 16.414], [9.461, 0.095, 16.074], [10.869, 6.323, 19.879], [3.635, 3.938, 20.507], [10.734, 3.832, 20.474], [2.096, 8.175, 14.721]]}, "run_times": ["melt and quench of 2 cells with the learned potential PET-MAD, 64 runs (164 atoms): 2,164 to 11,485 s each on 4 vCPUs (AMD EPYC, Intel Xeon).", "r²SCAN relaxation, 126 runs (164 atoms): 118 to 1,470 s each on 16 vCPUs (AMD EPYC, Intel Xeon).", "HSE06 single point, 4 runs (164 atoms): 446 to 1,003 s each on 16 vCPUs (AMD EPYC, Intel Xeon)."]}